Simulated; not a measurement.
{"formula": "MgFe2AsO4", "space_group": "C2/c", "property": "plasma frequency and Fermi velocity", "method": {"name": "r²SCAN+U (U = 2.5 eV on Fe)", "program": "The DFT code and BoltzTraP2 26.3.1", "known_error": "In our tests on 28 metals, its plasma frequencies missed the measured ones by 13% in the median and were mostly too high, most of all in the magnets Fe and FeSn, at 1.7 and 2.6 times the measured."}, "notes": ["These figures depend on the U, and this method can leave a real Mott insulator metallic.", "These are the figures of the magnetic order that is given, and can change much with that order.", "The remaining notes are on the crystal's structure and ground state.", "r²SCAN+U can choose the wrong magnetic order, or give one to a crystal that really has none."], "caution": "Some of these results are doubtful; see the notes after them.", "structure": {"cell": {"a": 8.174, "b": 8.754, "c": 6.127, "beta": 124.99}, "sites": [["Mg", "4c", 0.25, 0.25, 0], ["Fe", "4a", 0, 0, 0], ["Fe", "4d", 0.25, 0.25, 0.5], ["As", "4b", 0, 0.5, 0], ["O", "8f", 0.0179, 0.256, 0.5242], ["O", "8f", 0.2069, -0.0116, 0.3905]], "relaxed_in": "r²SCAN+U (U = 2.5 eV on Fe)", "starting_structure": "a calculated one from the Alexandria database"}, "values": {"plasma_frequency_eV": null, "rms_fermi_velocity_1e5_m_per_s": null, "resistivity_times_mean_free_path_1e-16_ohm_m2": null}, "ground_state": {"method": "r²SCAN+U", "program": "dft", "energy_above_hull_meV_per_atom": 409, "magnetic_order": "antiferromagnetic"}, "notes_on_the_results": {"notes": ["The sums over the Fermi surface are at 300 K, without spin–orbit coupling. The plasma frequency is Drude's, unscreened. All electrons are taken to have one mean free path λ, which isn't calculated. Correlations that make electrons heavier are left out. The figures below failed a check, so they are only a guide, and aren't given as values.", "The plasma frequency is 0.89 eV along c, 0.13 normal to the bc plane and 0.09 along b, with a root mean square of 0.52. The root-mean-square velocity is 3.46 × 10⁵ m/s. On their own k-mesh, these sums have 0.010 states per eV and atom at the Fermi level.", "The resistivity times λ is 257 × 10⁻¹⁶ Ω m² along c, 5400 normal to the bc plane and 11000 along b, with a harmonic mean of 719. A product of over 999 isn't given as a value, since it is only rough, and the k-mesh's noise can make it far too low.", "With under 0.02 states per eV and atom at the Fermi level the sums are unsure, since the k-meshes may miss or misjudge such small pockets of carriers. The valence and conduction bands overlap by next to nothing, if at all, so the number of carriers depends strongly on the temperature.", "These figures aren't settled: between the two densest k-meshes that were used, the lowest, the middle and the highest plasma frequency differ by 0.06, 0.05 and 0.25 eV, and their root mean square by 29%.", "A plasma frequency under 0.2 eV may be mostly the k-mesh's noise.", "These figures fail our check of the slopes at some points, where the interpolated ones are about 26% too shallow.", "The remaining notes are on the crystal's structure and ground state.", "The crystal comes out as a metal with its U, which suits insulators: a U favours moments, and an order of charges or orbitals that would open a gap can be missed."]}, "run_times": {"this_property": ["r²SCAN+U single point with band energies, 29 runs (16 atoms, 252 k-points, spin-polarised): from 45 s (bands at 221 k-points) to 1.7 min (bands at 915 k-points) on 16 vCPUs (AMD EPYC), summing to 37 min.", "BoltzTraP2, band interpolation and Boltzmann transport, 3 runs (16 atoms, 4 bands): from 3 s (221 irreducible k-points) to 14 s (1,668 irreducible k-points) on 4 vCPUs (AMD EPYC), summing to 20 s.", "BoltzTraP2, band interpolation and Boltzmann transport, 2 runs (16 atoms, 4 bands): 46 s (4,804 irreducible k-points) and 11 min (13,722 irreducible k-points) on 32 vCPUs.", "Together these used 16 vCPU-hours."]}}